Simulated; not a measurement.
{"formula": "Sr8GaGe2", "space_group": "C2/m", "property": "altermagnetism and spin splitting", "method": {"name": "r²SCAN", "program": "dft", "known_error": "Its classing of a given order agreed with a second analysis for all 137 antiferromagnets in our tests, so it is as sure as the calculated order and structure."}, "caution": "The crystal's structure or ground state is in some doubt; see the notes after the results.", "values": {"is_altermagnet": false, "largest_spin_moment_within_a_sphere_μB": 0.17}, "structure": {"cell": {"a": 20.464, "b": 5.46, "c": 7.59, "beta": 103.16}, "sites": [["Sr", "4i", 0.0903, 0, 0.4381], ["Sr", "4i", 0.1653, 0, 0.9646], ["Sr", "4i", 0.2885, 0, 0.6762], ["Sr", "4i", 0.4609, 0, 0.1984], ["Ga", "2a", 0, 0, 0], ["Ge", "4i", 0.3063, 0, 0.273]], "relaxed_in": "r²SCAN", "starting_structure": "a calculated one from the Alexandria database"}, "ground_state": {"method": "r²SCAN", "program": "dft", "energy_above_hull_meV_per_atom": 78, "magnetic_order": "antiferromagnetic", "kind_of_order_is_decided_in_this_method": false}, "notes_on_the_results": {"notes": ["In the calculated order, spins are opposed in all of the Ga–Sr1 pairs at 3.42 Å and in none of the Sr1–Sr1 pairs at 4.02 Å. An element's sites are numbered as they come in the structure. The real crystal's pattern can be another.", "It isn't an altermagnet, since a translation takes one spin's atoms to the other's, which makes the two spins' bands the same at every k-point. None of the orders that were searched is one.", "The remaining notes are on the crystal's structure and ground state.", "The magnetic order is undecided, since the lowest states are too close to rank with confidence. DFT often gives a metal weak moments that the real one lacks, so this one's may not be real."]}}